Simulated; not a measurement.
{"formula": "InSbSe3", "space_group": "Pnma", "property": "band gap", "method": {"name": "HSE06, without phonons or spin–orbit coupling, but for the values that name the coupling", "program": "dft", "known_error": "In our tests on 150 semiconductors to which it gave 1 to 4 eV, HSE06 missed the measured gap by 0.3 eV on average, and was up to about 1 eV too narrow in ionic ones."}, "notes": ["HSE06's band edges were sought on its k-mesh, at points where the ground state's bands lie at or near their edges, and where its own levels pointed to a narrower gap. So a place that symmetry doesn't fix is usually taken from those bands, and is only rough.", "The change that spin–orbit coupling makes to the gap is from HSE06 made self-consistent with it.", "In our tests on 16 gaps under 4 eV, HSE06 with the coupling was 0.2 eV narrower than measured on average, and it can be 1 eV narrower in an ionic crystal.", "Coordinates of k are in the reciprocal axes of the conventional cell."], "structure": {"cell": {"a": 9.744, "b": 4, "c": 13.904}, "sites": [["In", "4c", 0.1481, 0.25, 0.0454], ["Sb", "4c", 0.0288, 0.25, 0.6429], ["Se", "4c", 0.0048, 0.25, 0.8811], ["Se", "4c", 0.161, 0.25, 0.4771], ["Se", "4c", 0.3065, 0.25, 0.2069]], "relaxed_in": "r²SCAN+rVV10", "starting_structure": "a calculated one from the Materials Project"}, "values": {"band_gap_eV": 1.63, "gap_type": "indirect", "valence_top_at": "near k = (0.25, 0.12, 0)", "conduction_bottom_at": "near k = (0.22, 0, 0)", "least_direct_gap_eV": 1.78, "least_direct_gap_at": "near k = (0.28, 0, 0.15)", "band_gap_with_spin_orbit_eV": 1.55, "least_direct_gap_with_spin_orbit_eV": 1.71}, "measured": ["Measured: band gap 0.92 eV (optical measurement)."], "ground_state": {"method": "r²SCAN+rVV10", "program": "dft", "energy_above_hull_meV_per_atom": 0, "band_gap_eV": 1.27, "band_gap_with_spin_orbit_eV": 1.2, "magnetic_order": "none"}, "notes_on_the_results": {"notes": ["At their nearest, the two edges' k-points lie 0.20 Å⁻¹ apart."]}, "run_times": {"this_property": ["HSE06 single point with band energies (20 atoms, 32 k-points, bands at 6 k-points): 43 s on 32 vCPUs (AMD EPYC).", "HSE06 single point with band energies (20 atoms, 8 k-points, bands at 4 k-points): 48 s on 16 vCPUs (AMD EPYC).", "HSE06+SOC single point with band energies (20 atoms, 8 k-points, bands at 4 k-points): 2.7 min on 32 vCPUs (AMD EPYC).", "Together these used 2.0 vCPU-hours."]}}